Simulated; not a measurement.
{"formula": "ZnSe", "space_group": "P4_2/mnm", "property": "refractive index and optical absorption", "method": {"name": "r²SCAN by independent particles, moved to HSE06's gap, without excitons, local fields, phonons or spin–orbit coupling", "program": "dft", "known_error": "In our tests on 54 crystals with direct gaps over 1.2 eV, it missed the refractive index measured below the gap by 3% on average, while Abbe numbers were about a quarter too high, and absorption near the edge was often only half the measured."}, "notes": ["The onsets share the error of HSE06's gap. In our tests on 150 semiconductors to which it gave 1 to 4 eV, HSE06 missed the measured gap by 0.3 eV on average, and was up to about 1 eV too narrow in ionic ones.", "The remaining notes are on the crystal's structure and ground state.", "The gap in r²SCAN is typically 20 to 30% too narrow, by our tests."], "caution": "Some of these results are doubtful; see the notes after them.", "structure": {"cell": {"a": 6.889, "c": 4.029}, "sites": [["Zn", "4f", 0.1737, 0.1737, 0], ["Se", "4g", 0.1872, 0.8128, 0]], "relaxed_in": "r²SCAN", "starting_structure": "a calculated one from the Alexandria database"}, "values": {"refractive_index_at_long_wavelengths": 2.4, "electronic_permittivity": 5.78, "refractive_index_at_589_nm": 2.56, "birefringence_at_long_wavelengths": 0.008, "birefringence_at_589_nm": 0.003, "abbe_number": null, "onset_of_direct_absorption_at_1_per_μm_eV": 2.59, "onset_above_band_gap_eV": 0.04, "onset_of_direct_absorption_at_10_per_μm_eV": 3.88, "direct_absorption_at_589_nm_per_μm": 0, "efficiency_of_an_ideal_solar_cell_0.5_μm_thick_by_direct_absorption_percent": 10.7}, "measured": ["Measured on ZnSe (F-43m): electronic permittivity 6.1 (300 K).", "Measured on ZnSe (F-43m): electronic permittivity 5.7.", "Measured on ZnSe (F-43m): electronic permittivity 5.9.", "Measured on ZnSe (F-43m): refractive index 2.44 (in the infrared).", "Measured on ZnSe (F-43m): refractive index 2.43 (below the gap).", "Measured on ZnSe (F-43m): refractive index 2.4462 (polycrystal, at 2000 nm, 293 K)."], "ground_state": {"method": "r²SCAN", "program": "dft", "energy_above_hull_meV_per_atom": 53, "magnetic_order": "none"}, "notes_on_the_results": {"notes": ["Every transition is moved up by 0.54 eV, which makes the least direct gap 2.55 eV, as in HSE06. That is also its band gap.", "The transition across r²SCAN's least direct gap, at Γ, is allowed: its Kane energy 2|p|²/m is 8.20 eV, as a mean over polarisations (12 across c and 0.00 along c). That is summed over the 2 transitions within about 0.03 eV of the lowest. Another strong transition lies only 0.05 eV higher, and isn't counted.", "The polarisations' onsets lie close together: their spread, from where one reaches 1 per μm to where all do, is 0.05 eV.", "Up to 10 eV, the mean ε₂, smoothed by 0.1 eV, has peaks of 11 at 5.3 eV, 9.2 at 6.3 eV and 9.2 at 7.3 eV.", "The mean index rises by 0.1985 from 656 to 486 nm, for an Abbe number of 7.9, which doesn't count, since the crystal absorbs at or near those wavelengths.", "Sunlight (AM1.5G) offers 5.6 mA/cm² above the band gap of 2.55 eV, of which a film 500 nm thick on a mirror, with no reflection at its front, absorbs 5.2. With only the radiative loss of a perfect absorber with that gap, a film's efficiency would be 10.7%.", "Spin–orbit coupling, which is left out, narrows the least direct gap by 0.14 eV, and may move the onsets by as much.", "The remaining notes are on the crystal's structure and ground state.", "The crystal lies 53 meV per atom above another structure of this formula, a measured one (COD 9008857) in space group F-43m."]}, "run_times": {"this_property": ["HSE06 single point with band energies (8 atoms, 54 k-points, bands at 1 k-point): 14 s on 16 vCPUs (Intel Xeon).", "r²SCAN single point with independent-particle optics (8 atoms, 80 k-points, 20-point k-mesh for the optics, 92 bands, k·p interpolation between the k-points): 58 s on 4 vCPUs (Intel Xeon).", "r²SCAN single point with independent-particle optics (8 atoms, 80 k-points, 1 k-point for the optics, 15 empty bands): 16 s on 4 vCPUs (Intel Xeon).", "Together these used 8.7 vCPU-minutes."]}}